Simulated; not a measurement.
{"property": "adsorption energy", "adsorbate": "BCl3", "adsorbate_name": "boron trichloride", "adsorbate_formula": "BCl3", "surface": "α-quartz SiO₂(0001) with 9.7 geminal silanols per nm²", "series": ["Adsorption of chlorinating gases on α-quartz SiO₂(0001) with 9.7 geminal silanols per nm², changing the gas", "Adsorption of compounds of B on α-quartz SiO₂(0001) with 9.7 geminal silanols per nm², changing the ligands", "Adsorption of the compounds MCl3 on α-quartz SiO₂(0001) with 9.7 geminal silanols per nm², changing the central atom M", "Adsorption of BCl3 on hydroxylated SiO₂, changing its form and face", "Adsorption of BCl3 on α-quartz SiO₂(0001), changing how the surface is ended"], "definition": "The energy of the slab with one adsorbate, less those of the relaxed clean slab and the free adsorbate, so that a negative one means binding. It has no zero-point, thermal or spin–orbit term.", "method": "Plane-wave PAW DFT, with a dipole correction and Gaussian smearing of 0.01 eV, extrapolated to none. r²SCAN+rVV10 relaxed the slabs at a cutoff of 570 eV with the Γ point. rev-vdW-DF2, RPBE-D3, HSE06-D3 and ωB97M-V are self-consistent single points on those structures, at 510 eV (570 for ωB97M-V). D3 is the dftd3 library's, with zero damping for RPBE and Becke–Johnson damping for HSE06. The free adsorbate is in a box, at Γ. The DFT code's cutoffs are the middle of a smooth edge, and its single points have its search for lower electronic states. The slab's runs have no spin, and that with the adsorbate was tested for a magnetic state.", "slab": "The slab was cut from the bulk crystal, with five planes of Si. Its lowest layers are held at the bulk's places, and their cut bonds are capped with OH. Its top was annealed with the learned potential PET-MAD-S 1.6, and r²SCAN+rVV10 then chose among several forms. Its cell has 35 Si, 84 O and 28 H, and one adsorbate on one side, which is 0.70 per nm².", "search": "The learned potential PET-MAD with D3 and another learned potential proposed poses from 208 starts and 48 further moves. DFT took a few steps in 10 trials, and went on to relax 3. The search was for the whole molecule, and didn't look for its reactions, whose products may lie much lower. Starts were put in contact, so a barrier may lie between the gas and a structure here.", "known_errors": "Against 14 measured energies of small molecules on hydroxylated silica, r²SCAN+rVV10 failed our check. It missed them by 0.51 eV on average (95% of their mean), mostly binding too strongly, and changes between like cases by 0.30 eV (326%). The other methods' errors in the energies were 83% in rev-vdW-DF2, 78% in RPBE-D3, 101% in HSE06-D3 and 93% in ωB97M-V. All but one of those cases set a powder against the best site of a small patch of glass, which has deep hollows and strained Si. They leave out additions across a Si–O bond, by a rule made after the first results. On quartz, the one crystal, r²SCAN+rVV10's error was 5%. None of those adsorbates had B or Cl. In 76 adsorptions of molecules on silicon and, less often, its oxide and nitride, mostly weak ones, the mean differences from our values corrected to CCSD(T) were 8% (0.05 eV) for r²SCAN+rVV10, 10% for rev-vdW-DF2, 12% for ωB97M-V, 15% for RPBE-D3 and 17% for HSE06-D3. In 70 random cases, two searches that were at least as thorough as this one differed by over 0.05 eV in five (by up to 1.2 eV, or about 50%), and in a sixth only one of them found a minimum with the molecule whole. So a lower structure is missed in a few per cent or more. In 25 cases, 1.3 to 2 times the area moved the energy by 0.02 eV on average (1%), and 0.19 at most. In 27 cases on nine crystalline faces, a slab half as thick again moved it by 0.01 eV on average (1%) and 0.08 at most, but on rutile TiO₂(110) the thickness moved it by up to 0.3 eV (12%).", "adsorption_energy_eV": {"r²SCAN+rVV10": -0.7, "rev-vdW-DF2": -0.57, "RPBE-D3": -0.42, "HSE06-D3": -0.71, "ωB97M-V": -0.74}, "agreement": "The 5 functionals agree on the sign. They span 0.32 eV, or 46% of r²SCAN+rVV10's value.", "log10_of_the_desorption_rate_per_s": {"about": "Only an estimate, which takes the binding energy for the barrier. Its prefactor of 1e16 per second is assumed, and could be off by two or three powers of ten. Each 0.1 eV of error in the energy is about another, and r²SCAN+rVV10 mostly binds too strongly, so the true rate is probably higher, and may lie outside the range. A reaction may come first.", "150 °C": {"r²SCAN+rVV10": 8, "range_over_the_functionals": [7, 11]}, "300 °C": {"r²SCAN+rVV10": 10, "range_over_the_functionals": [9, 12]}}, "in_r²SCAN+rVV10": {"geometry": {"about": "A bond here is a distance within 0.4 Å of the sum of two covalent radii, or 0.3 Å with H.", "binding": "Its B is bonded to 1 O of the surface. It accepts 1 hydrogen bond.", "bonds_to_the_surface": {"adsorbate B (which had bonds to 3 Cl) to surface O (which had bonds to 1 H and 1 Si)": {"ang": [1.55], "bond_index_ICOBI": [0.66]}}, "hydrogen_bonds_ang": [{"surface O–H···Cl": 2.18}], "height_of_its_lowest_B_over_the_outermost_O_ang": 1.68, "its_most_changed_bonds_free_and_adsorbed_ang": {"B–Cl": [[1.739, 1.854], [1.739, 1.836], [1.739, 1.816]]}, "angles_free_and_adsorbed_deg": {"at its bonded B": [[120.0, 120.0, 120.0], [111.6, 112.6, 114.0]]}, "largest_move_in_the_slab_but_for_H_ang": {"O": 0.42}, "shortest_distance_to_its_periodic_images_ang": 10.11}, "parts_of_the_energy_eV": {"straining_the_slab": 0.6, "straining_the_adsorbate": 1.12, "joining_the_two_in_those_shapes": -2.42}, "rVV10's_term_within_the_whole_eV": -0.3, "bader_charges_e": {"net_on_the_adsorbate's_atoms": 0.0, "at_its_closest_bonds_before_and_after": {"adsorbate B (which had bonds to 3 Cl)": [2.12, 2.15], "surface O (which had bonds to 1 H and 1 Si)": [-1.47, -1.54]}}, "dipole_of_the_free_adsorbate_debye": 0.0, "shift_of_the_vacuum_level_on_adsorption_eV": 0.6, "vibrations": {"about": "Harmonic and unscaled. The slab is fixed but for atoms bonded to the adsorbate (unless 6.5 or more times as heavy as their partner), so some modes are partly the slab's. The zero-point change is with all of it fixed. The adsorbed list has only modes with over 12% of their kinetic energy on the adsorbate. Modes against the surface are rough, and those under 100 cm⁻¹ aren't listed.", "free_per_cm": [956, 953, 471, 455, 254, 254], "adsorbed_per_cm": [800, 774, 728, 627, 412, 361, 266, 240, 169, 150, 114], "change_of_zero_point_energy_on_adsorption_eV": 0.03}, "other_relaxed_structures": [{"binding": "Its B is bonded to 1 O of the surface. It accepts 1 hydrogen bond.", "closest_bonds": ["adsorbate B (which had bonds to 3 Cl) to surface O (which had bonds to 1 H and 1 Si), 1.57 Å"], "energy_from_the_same_zero_eV": -0.62}, {"binding": "No atom of it is within bonding distance of the surface, and it has no ordinary hydrogen bond.", "energy_from_the_same_zero_eV": -0.37}], "structure": {"about": "In Å, from the slab's nearest atom, with z along the outward normal.", "cell_ang": [[12.878, 0.0, 0.0], [-6.439, 11.153, 0.0], [0.0, 0.0, 30.0]], "adsorbate": ["B 0.21 0.16 1.53", "Cl -0.35 -1.37 2.32", "Cl -0.82 1.63 2.00", "Cl 2.01 0.50 1.75"], "nearest_atoms_of_the_slab": ["O 0.00 0.00 0.00", "H -0.99 -0.08 -0.22", "H 0.35 2.64 0.46", "Si 1.11 -0.66 -1.11", "H 3.85 -1.40 0.07", "O 0.83 3.05 -0.29", "O 1.86 -1.93 -0.48", "O 2.27 0.35 -1.54", "H 1.43 -2.76 -0.18", "H 2.93 3.35 0.07", "O -2.63 -0.22 -0.43", "H 5.12 0.55 -0.08", "H -3.04 -1.07 -0.16", "O 4.80 -1.20 0.00", "O -2.24 1.98 -1.54"]}}, "orbital_levels_from_the_vacuum_eV": {"about": "A thin slab's edges differ from a thick crystal's, and may be those of either face. An empty level within 1.2 eV of the vacuum is left out.", "r²SCAN+rVV10": {"clean_slab_over_the_whole_zone": {"highest_filled": -8.37, "lowest_empty": -1.91}, "free_adsorbate": {"highest_filled": -8.0, "lowest_empty": -2.4}, "with_the_adsorbate_on_the_mesh": {"highest_filled": -7.77, "lowest_empty": -2.48, "shares_of_those_on_the_adsorbate": [0.96, 0.01]}}, "HSE06": {"clean_slab_over_the_whole_zone": {"highest_filled": -9.29, "lowest_empty": -1.64}, "free_adsorbate": {"highest_filled": -8.71, "lowest_empty": -2.19}, "with_the_adsorbate_on_the_mesh": {"highest_filled": -8.42, "lowest_empty": -2.22, "shares_of_those_on_the_adsorbate": [0.96, 0.01]}}}, "runs_below": "They are those on the slab with its adsorbate, and any that ran out of memory. The references' had like inputs, and are left out with their warnings. The first steps were stopped after six on purpose, which the DFT code can call a failure.", "run_times": ["relaxations with a learned potential, and not DFT (151 atoms): 15 s on one shared H100.", "search for poses with the learned potential PET-MAD-S 1.6.0 and D3 (151 atoms): 1,129 s on 16 vCPUs (Intel Xeon).", "r²SCAN+rVV10 first steps from several poses in the DFT code, 3 runs (151 atoms): 237 to 451 s each on 8 vCPUs (AMD EPYC, Intel Xeon).", "r²SCAN+rVV10 relaxation, 2 runs (151 atoms): 40 to 46 s each on 8 vCPUs (AMD EPYC).", "r²SCAN+rVV10 forces at displaced structures, for vibrations, in the DFT code (151 atoms): 999 s on 8 vCPUs (AMD EPYC).", "r²SCAN+rVV10 single point, 3 runs (151 atoms): 167 to 313 s each on 8 vCPUs (AMD EPYC).", "rev-vdW-DF2 and RPBE single points (151 atoms): 53 s on 8 vCPUs (AMD EPYC).", "HSE06 single point (151 atoms): 16 s on one H100.", "ωB97M-V single point (151 atoms): 23 s on one H200."]}